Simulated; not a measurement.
{"formula": "C9H13Cl3N2O", "space_group": "P-1", "property": "effective masses", "method": {"name": "r²SCAN+rVV10 without spin–orbit coupling or phonons, as the bare bands' conductivity masses, averaged over each edge's carriers at 300 K", "program": "The DFT code and BoltzTraP2 26.3.1"}, "notes": ["A carrier's mass is the harmonic mean over directions.", "The distance to the next band is the least at one k-point, among the states within 0.1 eV of the edge.", "A density-of-states mass gives the effective density of states at 300 K, and can lie under the conductivity mass where a band isn't parabolic.", "Values are capped at 50 mₑ. A heavier mass is only rough, and the interpolation's noise can make it far too light.", "Coordinates of k are in the reciprocal axes of the conventional cell.", "The remaining notes are on the crystal's structure and ground state.", "In a crystal of molecules, the gap in r²SCAN+rVV10 was typically 35 to 45% narrower than by G₀W₀ in our tests."], "structure": {"cell": {"a": 7.462, "b": 8.761, "c": 10.872, "alpha": 106.9, "beta": 105.29, "gamma": 104.75}, "sites": [["C", "2i", 0.0016, 0.2425, 0.0277], ["C", "2i", 0.029, 0.8663, 0.7683], ["C", "2i", 0.1426, 0.2716, 0.2547], ["C", "2i", 0.1691, 0.8928, 1.0009], ["C", "2i", 0.182, 0.9485, 0.8945], ["C", "2i", 0.23, 0.5412, 0.69], ["C", "2i", 0.3327, 0.4222, 0.7239], ["C", "2i", 0.3428, 0.7776, 0.4342], ["C", "2i", 0.4588, 0.7412, 0.3411], ["H", "2i", 0.1238, 0.4822, 0.5837], ["H", "2i", 0.1495, 0.5705, 0.7588], ["H", "2i", 0.2261, 0.302, 0.7111], ["H", "2i", 0.2266, 0.6605, 0.4173], ["H", "2i", 0.3111, 0.0544, 0.9119], ["H", "2i", 0.2721, 0.8662, 0.4119], ["H", "2i", 0.3376, 0.6612, 0.7035], ["H", "2i", 0.3503, 0.3329, 0.5288], ["H", "2i", 0.361, 0.6826, 0.2327], ["H", "2i", 0.4406, 0.4805, 0.8297], ["H", "2i", 0.425, 0.1425, 0.6434], ["H", "2i", 0.4401, 0.8343, 0.5429], ["H", "2i", 0.4475, 0.5077, 0.3568], ["O", "2i", 0.2879, 0.3493, 0.3695], ["N", "2i", 0.1489, 0.3206, 0.1478], ["N", "2i", 0.4434, 0.3796, 0.632], ["Cl", "2i", 0.0313, 0.315, 0.8983], ["Cl", "2i", 0.04, 0.9261, 0.6308], ["Cl", "2i", 0.3591, 0.9945, 0.1611]], "relaxed_in": "r²SCAN+rVV10", "starting_structure": "a measured one from the Crystallography Open Database"}, "values": {"electron_mass_mₑ": 18, "electron_masses_by_direction_mₑ": {"at 5° from [1−11]": 11, "at 29° from the normal to the ac plane": 17, "at 12° from [1−1−1]": "over 50"}, "electron_density_of_states_mass_mₑ": 10, "effective_density_of_conduction_states_at_300_K_per_cm3": 8.5e+20, "conduction_bottom_at": "zone-boundary point k = (0.5, −0.5, 0)", "distance_to_the_next_conduction_band_eV": 0.01, "hole_mass_mₑ": "over 50", "hole_masses_by_direction_mₑ": {"at 7° from [111]": 39, "at 15° from [11−1]": "over 50", "at 17° from [1−10]": "over 50"}, "hole_density_of_states_mass_mₑ": 19, "effective_density_of_valence_states_at_300_K_per_cm3": 2e+21, "valence_top_at": "near k = (0.37, −0.21, 0.32)", "distance_to_the_next_valence_band_eV": 0.0}, "ground_state": {"method": "r²SCAN+rVV10", "program": "dft", "energy_above_hull_meV_per_atom": 263, "magnetic_order": "none"}, "notes_on_the_results": {"notes": ["Electrons, whose edge lies at the zone-boundary point k = (0.5, −0.5, 0): 11.0 mₑ at 5° from [1−11], 16.9 at 29° from the normal to the ac plane and 52 at 12° from [1−1−1], with a harmonic mean of 17.7. Their density-of-states mass, with all bands and valleys, is 10.5 mₑ. At the edge's own wavevector, the next band lies 0.15 eV higher. Among the states within 0.1 eV of the edge, that vertical distance falls to about 0.01 eV.", "Holes, whose edge lies at a point near k = (0.37, −0.21, 0.32): 39.3 mₑ at 7° from [111], 54 at 15° from [11−1] and 170 at 17° from [1−10], with a harmonic mean of 60. Their density-of-states mass, with all bands and valleys, is 18.8 mₑ. At the edge's own wavevector, the next band lies 0.07 eV lower. Among the states within 0.1 eV of the edge, that vertical distance falls to zero.", "The remaining notes are on the crystal's structure and ground state.", "Its volume ends 6% smaller than in the measured structure from which it began. The calculation leaves out thermal and zero-point expansion."], "on_the_method": {"known_error": "We have no test on crystals of molecules or on bands as narrow as its electrons' and holes', whose masses depend strongly on the functional, and whose real carriers often hop as small polarons."}}, "run_times": {"this_property": ["r²SCAN+rVV10 single point with band energies, 5 runs (56 atoms, 18 k-points): from 12 s (bands at 1 k-point) to 96 s (bands at 320 k-points) on 16 vCPUs, summing to 3.4 min.", "BoltzTraP2, band interpolation and Boltzmann transport (56 atoms, 4 bands, 237 irreducible k-points): 2 s on 4 vCPUs (Intel Xeon).", "Together these used 54 vCPU-minutes."]}}